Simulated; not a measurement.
{"formula": "C16H8F6O6S2", "space_group": "P-1", "property": "effective masses", "method": {"name": "r²SCAN+rVV10 without spin–orbit coupling or phonons, as the bare bands' conductivity masses, averaged over each edge's carriers at 300 K", "program": "The DFT code and BoltzTraP2 26.3.1"}, "notes": ["A carrier's mass is the harmonic mean over directions.", "The distance to the next band is the least at one k-point, among the states within 0.1 eV of the edge.", "Values are capped at 50 mₑ. A heavier mass is only rough, and the interpolation's noise can make it far too light.", "Coordinates of k are in the reciprocal axes of the conventional cell."], "caution": "Some of these results are doubtful; see the notes after them.", "structure": {"cell": {"a": 5.689, "b": 8.522, "c": 9.671, "alpha": 68.67, "beta": 73.46, "gamma": 76.16}, "sites": [["C", "2i", 0.0215, 0.2138, 0.1802], ["C", "2i", 0.0544, 0.229, 0.0254], ["C", "2i", 0.1589, 0.2924, 0.2227], ["C", "2i", 0.2247, 0.3238, 0.9195], ["C", "2i", 0.2986, 0.7816, 0.3633], ["C", "2i", 0.3332, 0.3948, 0.1127], ["C", "2i", 0.3686, 0.4135, 0.9544], ["C", "2i", 0.4672, 0.4812, 0.1545], ["H", "2i", 0.0563, 0.8327, 0.0076], ["H", "2i", 0.1154, 0.8611, 0.7364], ["H", "2i", 0.1362, 0.2799, 0.341], ["H", "2i", 0.4424, 0.4633, 0.2742], ["O", "2i", 0.2518, 0.347, 0.763], ["O", "2i", 0.2861, 0.2396, 0.5589], ["O", "2i", 0.3501, 0.0327, 0.8109], ["S", "2i", 0.369, 0.1942, 0.6961], ["F", "2i", 0.1792, 0.8914, 0.4377], ["F", "2i", 0.2088, 0.8149, 0.2411], ["F", "2i", 0.2705, 0.6244, 0.4546]], "relaxed_in": "r²SCAN+rVV10", "starting_structure": "a measured one from the Crystallography Open Database"}, "values": {"electron_mass_mₑ": 2.8, "electron_masses_by_direction_mₑ": {"along a": 0.95, "at 14° from b": "over 50", "at 3° from the normal to the ab plane": "over 50"}, "electron_density_of_states_mass_mₑ": 6.2, "effective_density_of_conduction_states_at_300_K_per_cm3": 3.9e+20, "conduction_bottom_at": "zone-boundary point k = (0.5, 0, 0.5)", "distance_to_the_next_conduction_band_eV": 1.39, "hole_mass_mₑ": 3.1, "hole_masses_by_direction_mₑ": {"along a": 1.1, "at 13° from [1−1−1]": "over 50", "at 20° from [01−1]": "over 50"}, "hole_density_of_states_mass_mₑ": 7.2, "effective_density_of_valence_states_at_300_K_per_cm3": 4.9e+20, "valence_top_at": "zone-boundary point k = (0.5, 0.5, 0.5)", "distance_to_the_next_valence_band_eV": 1.34}, "ground_state": {"method": "r²SCAN+rVV10", "program": "dft", "energy_above_hull_meV_per_atom": 304, "magnetic_order": "none"}, "notes_on_the_results": {"notes": ["Electrons, whose edge lies at the zone-boundary point k = (0.5, 0, 0.5): 0.95 mₑ along a, 68 at 14° from b and 430 at 3° from the normal to the ab plane, with a harmonic mean of 2.80. Their density-of-states mass, with all bands and valleys, is 6.25 mₑ. At the edge's own wavevector, the next band lies 1.41 eV higher. Among the states within 0.1 eV of the edge, that vertical distance falls to about 1.39 eV.", "The valence band comes within 0.02 eV of its top at the zone-boundary point k = (0.5, 0, 0.5) too.", "Holes, whose edge lies at the zone-boundary point k = (0.5, 0.5, 0.5): 1.05 mₑ along a, 260 at 13° from [1−1−1] and 490 at 20° from [01−1], with a harmonic mean of 3.13. Their band comes within 0.02 eV of that edge at the zone-boundary point k = (0.5, 0, 0.5), where the gap counts as direct. Their density-of-states mass, with all bands and valleys, is 7.24 mₑ. At the edge's own wavevector, the next band lies 1.49 eV lower. Among the states within 0.1 eV of the edge, that vertical distance falls to about 1.34 eV.", "The remaining notes are on the crystal's structure and ground state.", "In our tests on crystals of molecules, so narrow a gap in r²SCAN+rVV10 was typically 25 to 40% narrower than HSE06's, which may itself be too narrow."], "on_the_method": {"known_error": "We have no test on crystals of molecules or on bands as narrow as its holes', whose masses depend strongly on the functional, and whose real carriers often hop as small polarons."}}, "run_times": {"this_property": ["r²SCAN+rVV10 single point with band energies, 5 runs (38 atoms, 24 k-points): from 13 s (bands at 71 k-points) to 29 s (bands at 320 k-points) on 16 vCPUs (AMD EPYC), summing to 1.9 min.", "BoltzTraP2, band interpolation and Boltzmann transport (38 atoms, 2 bands, 562 irreducible k-points): 4 s on 4 vCPUs (AMD EPYC).", "Together these used 30 vCPU-minutes."]}}